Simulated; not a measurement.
{"formula": "SrCa6Sn3N2", "space_group": "Cmmm", "property": "plasma frequency and Fermi velocity", "method": {"name": "r²SCAN", "program": "The DFT code and BoltzTraP2 26.3.1", "known_error": "In our tests on 28 metals, its plasma frequencies missed the measured ones by 13% in the median and were mostly too high, most of all in the magnets Fe and FeSn, at 1.7 and 2.6 times the measured."}, "notes": ["BoltzTraP2 interpolated the bands from 837 irreducible k-points. The sums over the Fermi surface are at 300 K, without spin–orbit coupling. The plasma frequency is Drude's, unscreened. All electrons are taken to have one mean free path λ, which isn't calculated. Correlations that make electrons heavier are left out."], "caution": "Some of these results are doubtful; see the notes after them.", "values": {"plasma_frequency_eV": 1.47, "rms_fermi_velocity_1e5_m_per_s": 4.15, "resistivity_times_mean_free_path_1e-16_ohm_m2": 104, "lowest_plasma_frequency_eV": 0.61, "highest_plasma_frequency_eV": 1.98, "resistivity_times_mean_free_path_along_best_axis_1e-16_ohm_m2": 58.4, "resistivity_times_mean_free_path_along_worst_axis_1e-16_ohm_m2": 469}, "structure": {"cell": {"a": 4.864, "b": 24.632, "c": 4.958}, "sites": [["Sr", "2a", 0, 0, 0], ["Ca", "4i", 0, 0.1993, 0], ["Ca", "4i", 0, 0.3991, 0], ["Ca", "4j", 0, 0.0974, 0.5], ["Sn", "2c", 0.5, 0, 0.5], ["Sn", "4j", 0, 0.2901, 0.5], ["N", "4i", 0, 0.1078, 0]], "relaxed_in": "r²SCAN", "starting_structure": "a calculated one from the Open Quantum Materials Database"}, "ground_state": {"method": "r²SCAN", "program": "dft", "energy_above_hull_meV_per_atom": 13, "magnetic_order": "none"}, "notes_on_the_results": {"notes": ["The plasma frequency is 1.98 eV along a, 1.49 along c and 0.61 along b, with a root mean square of 1.47. On their own k-mesh, these sums have 0.12 states per eV and atom at the Fermi level.", "The resistivity times λ is 58.4 × 10⁻¹⁶ Ω m² along a, 103 along c and 469 along b, with a harmonic mean of 104.", "In this method it has few carriers, whose number rests on a slight overlap of the bands, so these figures are only rough."]}, "run_times": {"this_property": ["r²SCAN single point with band energies, 7 runs (12 atoms, 160 k-points): from 7 s (bands at 60 k-points) to 32 s (bands at 837 k-points) on 16 vCPUs (AMD EPYC), summing to 1.9 min.", "BoltzTraP2, band interpolation and Boltzmann transport, 4 runs (12 atoms): from 3 s (5 bands, 60 irreducible k-points) to 7 s (5 bands, 837 irreducible k-points) on 4 vCPUs (AMD EPYC), summing to 19 s.", "Together these used 32 vCPU-minutes."]}}